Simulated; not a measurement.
{"formula": "Ho3ScO6", "space_group": "R-3", "property": "band gap", "method": {"name": "HSE06, without phonons or spin–orbit coupling", "program": "our DFT code"}, "notes": ["Real 4f levels can lie within the gap, and absorb light below it.", "The remaining notes are on the crystal's structure and ground state.", "Ho is calculated as trivalent, with its 4f electrons held in the core, so their moment and levels are left out. Its PAW file is pslibrary's, regenerated with an added f projector that was set by agreement with VASP."], "structure": {"cell": {"a": 9.386, "c": 10.886}, "sites": [["Ho", "18f", 0.0412, 0.2669, 0.2057], ["Sc", "3a", 0, 0, 0], ["Sc", "3b", 0, 0, 0.5], ["O", "18f", 0.027, 0.2102, 0.4032], ["O", "18f", 0.0279, 0.1859, 0.8788]], "relaxed_in": "r²SCAN", "starting_structure": "a calculated one from the Materials Project"}, "values": {"band_gap_eV": 6.09, "gap_type": "direct", "valence_top_at": "Γ", "conduction_bottom_at": "Γ", "least_direct_gap_eV": 6.09}, "ground_state": {"method": "r²SCAN", "program": "our DFT code", "energy_above_hull_meV_per_atom": 0, "band_gap_eV": 5.07, "magnetic_order_without_4f_moments": "none"}, "notes_on_the_results": {"on_the_method": {"known_error": "In our tests on 19 crystals other than halides to which it gave over 6 eV, HSE06 missed the measured gap, mostly an edge of absorption, by 0.65 eV on average, and was usually too narrow."}}, "run_times": {"this_property": ["Our DFT code, HSE06 single point with band energies (20 atoms, 3×3×3 k-mesh, bands at 5 k-points): 2.4 min on 16 vCPUs (AMD EPYC)."]}}